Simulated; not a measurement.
{"property": "how strain changes a hop's barrier", "host": "β-Ga2O3", "formula": "Ga2O3", "defect": "an interstitial Ag", "symbol": "Ag_i", "method": "Plane-wave PAW DFT, in a supercell of 170 sites with one k-point away from Γ, Gaussian smearing of 0.01 eV and no symmetry, at 0 K and without vibrations, dispersion or spin–orbit coupling. The starts are the lowest form and the highest saddle of the lowest path for long-range travel that a search with elastic bands had found in r²SCAN, without strain and with an older build. r²SCAN relaxed the atoms to 0.005 eV/Å without strain, and to 0.01 at each strain of the series. The saddle, to twice those forces, came from a minimum-mode search that tested its curvature and order once but not its ends, and was mostly followed by relaxations across that mode and our own Newton steps along it. HSE06 and PBEsol each moved the atoms again, without strain. Each method has its own lattice and elastic constants, and its cutoff's middle is 570 eV in r²SCAN, 510 eV in HSE06 and 510 eV in PBEsol. Each relaxed cell was searched for lower electronic states. A strained one starts from the unstrained structure and magnetic order, so another form may come lower under strain. Dipoles come from the stress less the perfect supercell's, averaged over the defect's own symmetry. Charged formation energies have Kumagai and Oba's correction, with r²SCAN's static permittivity and its slope in the strain. Their dipoles take the band edge's own slope, in place of the program's estimated offset. A barrier is a plain difference of energies.", "known_error": "This kind missed its check against measurements. The main methods missed five measured migration volumes, all small, by 93% of their mean size on average. Only one was in a host with a gap, germanium, where r²SCAN has the right sign but over twice the size. No saddle's anisotropy was checked. A migration volume can depend on the supercell's size, mostly in oxides and Ge. In r²SCAN a larger supercell changed 13 of 77 migration volumes by over 10% and 0.5 Å³, with a median of 19% among those. Ten of them were among the 32 in oxides, and two among the five in Ge.", "definitions": "Strain and stress are positive in tension. The conventional cell's a lies along x and its b in the plane of x and y, and tensors are listed as xx, yy, zz, yz, xz and xy. The elastic dipole is minus the formation energy's slope in the strain, with the atoms' chemical potentials fixed. The relaxation volume is that energy's slope in the pressure, where 1 Å³ is 6.24 meV/GPa. It's the crystal's change of volume at a fixed number of sites. An atom's listed neighbours are only its nearest, and may leave out bonds that are over about a tenth longer. A charged defect's values depend on where its electrons go, and have the Fermi level tied to the valence band's top unless they name the conduction band. Where a strain splits either edge, dipoles and slopes take its mean. The barrier is the saddle's energy over the lowest form's, which needn't lie beside it, and leaves out the defect's formation. The migration dipole is the saddle's less the mean over the lowest form's orientations, and a positive migration volume means that pressure raises the barrier. Under biaxial strain the crystal is a film on the named plane with a free face, and under uniaxial stress a bar along the named direction with free sides, both by linear elasticity.", "notes": ["This charge needn't be the stable one at a given Fermi level.", "Without strain, one such path runs only along one line, or any equivalent one, and the search found none as low that spreads further."], "host_crystal": {"space_group": "C2/m", "a_b_c_Å": {"r²SCAN": [12.256, 3.04, 5.809], "HSE06": [12.279, 3.042, 5.808], "PBEsol": [12.279, 3.047, 5.81]}, "β_in_r²SCAN_degrees": 103.8, "volume_per_atom_Å3": {"r²SCAN": 10.51, "HSE06": 10.53, "PBEsol": 10.56}, "bulk_modulus_GPa": {"r²SCAN": 181, "HSE06": 181, "PBEsol": 168}, "elastic_constants_in_r²SCAN_GPa": {"C11": 243, "C12": 126, "C13": 138, "C15": -20, "C22": 355, "C23": 84, "C25": 13, "C33": 355, "C35": 9, "C44": 55, "C46": 19, "C55": 74, "C66": 99}, "band_gap_eV": {"r²SCAN": 3.02, "HSE06": 4.19, "PBEsol": 2.23}, "gap_under_pressure_meV_per_GPa": {"r²SCAN": 45.0, "HSE06": 46.3, "PBEsol": 45.6}}, "lowest_form": {"charge": 1, "net_spin_μB": 0, "structure_in_r²SCAN": {"point_group_within_0.1_Å": "-1", "in_words": "One Ag lies between the sites, with 2 O at 2.00 Å, 2 Ga at 2.50 Å and 2 Ga at 2.71 Å. One O has 2 Ga at 1.93 to 1.96 Å, 1 Ag at 2.00 Å and 1 Ga at 2.12 Å, and lies 0.53 Å from a site of O, which in the perfect crystal has 3 neighbours at a mean 1.91 Å. The host's other largest moves are O by 0.52 Å, Ga by 0.34 Å and Ga by 0.34 Å.", "nearest_atoms_Å": ["O -0.86 -0.42 0.29", "Ag 0.86 0.42 -0.29", "Ga -0.78 -1.92 1.51", "Ga -1.07 -0.40 -1.66", "O 2.58 1.27 -0.87", "Ga -0.89 1.23 1.61", "Ga 2.79 1.25 1.08", "Ga 2.61 -0.38 -2.19"]}, "Bader_charges_and_volumes_in_r²SCAN": "Ag +0.51 e and 15.0 Å³; O -1.25 e and 11.0 Å³; the perfect host's Ga +1.99 e and 7.7 Å³; the perfect host's O -1.33 e and 12.4 Å³", "elastic_dipole_eV": {"r²SCAN": [23.4, 16.6, 15.8, 2.1, 0.0, 3.7], "HSE06": [23.7, 16.3, 15.1, 2.1, 0.5, 3.8], "PBEsol": [21.0, 15.3, 15.2, 2.0, 0.1, 3.2]}, "relaxation_volume_Å3": {"r²SCAN": 17.2, "HSE06": 17.0, "PBEsol": 17.1}, "relaxation_volume_with_the_Fermi_level_at_the_conduction_band_Å3": {"r²SCAN": 24.4, "HSE06": 24.4, "PBEsol": 24.4}}, "saddle": {"charge": 1, "net_spin_μB": 0, "structure_in_r²SCAN": {"point_group_within_0.1_Å": "m", "in_words": "One Ag lies between the sites, with 1 O at 2.04 Å, 2 O at 2.20 Å and 4 Ga at 2.52 to 2.65 Å. One O has 3 Ga at 1.97 to 2.00 Å and 1 Ag at 2.04 Å, and lies 0.66 Å from a site of O, which in the perfect crystal has 3 neighbours at a mean 1.91 Å. The host's other largest moves are Ga by 0.32 Å.", "nearest_atoms_Å": ["O -0.99 0.00 0.24", "Ag 0.99 0.00 -0.24", "Ga -1.05 0.00 -1.73", "Ga -0.84 1.57 1.47", "Ga -0.83 -1.57 1.47", "O 2.36 1.55 -0.98", "O 2.36 -1.55 -0.98", "Ga 2.69 1.58 0.88", "Ga 2.69 -1.58 0.88", "Ga 2.64 0.00 -2.31"]}, "Bader_charges_and_volumes_in_r²SCAN": "Ag +0.52 e and 14.9 Å³; O -1.25 e and 10.5 Å³", "elastic_dipole_eV": {"r²SCAN": [23.7, 16.7, 14.1, 0.0, -0.5, 0.0], "HSE06": [23.8, 16.5, 13.4, 0.0, 0.0, 0.0], "PBEsol": [21.5, 15.3, 13.7, 0.0, -0.4, 0.0]}, "relaxation_volume_Å3": {"r²SCAN": 16.9, "HSE06": 16.7, "PBEsol": 16.9}, "relaxation_volume_with_the_Fermi_level_at_the_conduction_band_Å3": {"r²SCAN": 24.1, "HSE06": 24.1, "PBEsol": 24.2}}, "hop": {"largest_moves_between_its_ends": "Ag by (0.0, 1.5, 0.0) Å", "barrier_eV": {"r²SCAN": 0.1, "HSE06": 0.07, "PBEsol": 0.14}, "migration_dipole_eV": {"r²SCAN": [0.3, 0.1, -1.8, 0.0, -0.5, 0.0], "HSE06": [0.2, 0.2, -1.7, 0.0, -0.5, 0.0], "PBEsol": [0.5, 0.0, -1.5, 0.0, -0.5, 0.0]}, "migration_volume_Å3": {"r²SCAN": -0.3, "HSE06": -0.3, "PBEsol": -0.2}, "slopes_of_the_barrier": {"meV_per_%_of_biaxial_strain": {"(0 0 1)": {"r²SCAN": -14, "HSE06": -13, "PBEsol": -14}}, "meV_per_%_of_strain_under_uniaxial_stress": {"[1 0 0]": {"r²SCAN": -7, "HSE06": -5, "PBEsol": -8}}}, "classical_rates_with_an_assumed_prefactor_of_1e13_per_s": {"at_400_°C": "A method's barrier is under 3 kT, so such a rate doesn't apply.", "at_1000_°C": "A method's barrier is under 3 kT, so such a rate doesn't apply."}}, "agreement_of_the_methods": "Each of the defect's volumes and slopes has 3 methods. Of the 5 that aren't close to zero, they agree on every sign, and their range is a median 1% of the largest size.", "series_in_r²SCAN": {"hydrostatic_pressure": {"volume_change_%": [-1.5, 0.0, 1.5], "pressure_GPa": [2.8, 0.0, -2.63], "lowest_form": {"mean_distance_from_Ag_to_its_2_nearest_O_Å": [1.999, 2.004, 2.009]}, "saddle": {"mean_distance_from_Ag_to_its_3_nearest_O_Å": [2.14, 2.144, 2.149]}, "barrier_eV": [0.092, 0.098, 0.102]}, "biaxial_strain_on_(0 0 1)": {"strain_%": [-2.0, -1.0, 0.0, 1.0, 2.0], "stress_GPa": [-6.97, -3.54, 0.0, 3.55, 7.05], "volume_change_per_unit_strain": 1.37, "lowest_form": {"mean_distance_from_Ag_to_its_2_nearest_O_Å": [1.986, 1.995, 2.004, 2.013, 2.024]}, "saddle": {"mean_distance_from_Ag_to_its_3_nearest_O_Å": [2.119, 2.132, 2.144, 2.157, 2.17]}, "barrier_eV": [0.128, 0.112, 0.098, 0.084, 0.072]}, "uniaxial_stress_along_[1 0 0]": {"strain_%": [-1.0, 0.0, 1.0], "stress_GPa": [-1.54, 0.0, 1.56], "volume_change_per_unit_strain": 0.38, "lowest_form": {"mean_distance_from_Ag_to_its_2_nearest_O_Å": [2.0, 2.004, 2.008]}, "saddle": {"mean_distance_from_Ag_to_its_3_nearest_O_Å": [2.141, 2.144, 2.148]}, "barrier_eV": [0.105, 0.098, 0.092]}}, "run_times": ["r²SCAN relaxation and search for lower states of the perfect supercell, in the DFT code (170 atoms): 139 s on 8 vCPUs (AMD EPYC).", "r²SCAN relaxation and search for lower states, in the DFT code (171 atoms): 470 s on 8 vCPUs (Intel Xeon).", "r²SCAN relaxations and searches for lower states under strain of the perfect supercell, in the DFT code, 3 runs (170 atoms): 254 to 506 s each on 8 vCPUs (AMD EPYC).", "r²SCAN relaxations and searches for lower states under strain, in the DFT code (171 atoms): 3,157 s on 8 vCPUs (Intel Xeon).", "r²SCAN saddle search and search for lower states, in the DFT code (171 atoms): 1,582 s on 8 vCPUs (AMD EPYC).", "r²SCAN saddle searches and searches for lower states under strain, in the DFT code (171 atoms): 1,707 s on 8 vCPUs (AMD EPYC).", "HSE06 relaxation and search for lower states of the perfect supercell, in the DFT code (170 atoms): 29 s on one H200.", "HSE06 relaxation and search for lower states, in the DFT code (171 atoms): 28 s on one H200.", "HSE06 saddle search and search for lower states, in the DFT code (171 atoms): 29 s on one H200.", "PBEsol relaxation and search for lower states of the perfect supercell, in the DFT code (170 atoms): 99 s on 8 vCPUs (AMD EPYC).", "PBEsol relaxation and search for lower states, in the DFT code (171 atoms): 121 s on 8 vCPUs (Intel Xeon).", "PBEsol saddle search and search for lower states, in the DFT code (171 atoms): 139 s on 8 vCPUs (Intel Xeon)."]}